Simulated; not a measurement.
{"formula": "Mg6PdBi3", "space_group": "P2_1/m", "property": "orbital make-up of the electronic states", "method": {"name": "r²SCAN+rVV10, with Löwdin's projections of the states", "program": "our DFT code", "known_error": "In our tests on 61 crystals, our DFT code and VASP agreed within 0.05 eV on a centre and 1 point on a share nine times in ten, but another choice of orbitals often changes a share by 10 to 60% of itself, and typically moves a centre by 0.1 eV, or by 0.3 for an early metal's d and 0.7 for a metal's p."}, "notes": ["Our DFT code projects the states on free atoms' orbitals, made orthogonal by Löwdin's method, and our own script averages over energy, so counts and shares are approximate.", "A shell's centre is the mean energy of the middle 80% of its filled states, over all its element's atoms, and its marks are the means around their 10% and 90% points. Its count includes its share of the bonds, so a formally empty shell has one too.", "Energies are from the Fermi level, and states are counted down to −12 eV, or −17 for Bi 6s and Bi 6p. A shell may have gaps between its marks, so its centre is a mean and needn't be a level. Weight in a distant band can pull a mark far out, and the centre too.", "Densities of states are of both spins, and are converged to about 5%, except beside narrow peaks and in dips. Those at the Fermi level are averaged over about 0.1 eV, so beside a steep edge they take in its tail.", "These states are calculated without spin–orbit coupling, which would split Bi 6p."], "caution": "Some of these results are doubtful; see the notes after them.", "values": {"filled_shells": {"Pd 4d": {"electrons_per_atom": 9.7, "centre_eV": -3.35, "lower_mark_eV": -3.9, "upper_mark_eV": -2.5}, "Bi 6s": {"electrons_per_atom": 1.9, "centre_eV": -10.8, "lower_mark_eV": -11.8, "upper_mark_eV": -7.4}, "Bi 6p": {"electrons_per_atom": 4.3, "centre_eV": -2.29, "lower_mark_eV": -4.4, "upper_mark_eV": -0.6}}, "states_at_the_fermi_level_per_eV_per_atom": 0.19, "mean_states_per_eV_per_atom_in_ranges_from_the_fermi_level": {"−1.5 to 0 eV": 0.45, "−0.3 to 0 eV": 0.33, "0 to 0.3 eV": 0.11, "0 to 1.5 eV": 0.3}, "shares_at_the_fermi_level_percent": {"Bi 6p": 55, "Pd 4d": 2, "Bi 6s": 1, "the rest": 42}, "states_at_the_fermi_level_per_eV_per_atom_of_its_element": {"Pd 4d": 0.033, "Bi 6s": 0.007, "Bi 6p": 0.34}}, "structure": {"cell": {"a": 9.745, "b": 4.478, "c": 12.404, "beta": 108.35}, "sites": [["Mg", "2e", 0.0666, 0.25, 0.4472], ["Mg", "2e", 0.1384, 0.25, 0.7004], ["Mg", "2e", 0.3795, 0.25, 0.5796], ["Mg", "2e", 0.6353, 0.25, 0.1942], ["Mg", "2e", 0.7254, 0.25, 0.6082], ["Mg", "2e", 0.8944, 0.25, 0.0541], ["Pd", "2e", 0.7835, 0.25, 0.4112], ["Bi", "2e", 0.4264, 0.25, 0.3193], ["Bi", "2e", 0.5676, 0.25, 0.938], ["Bi", "2e", 0.9406, 0.25, 0.8311]], "relaxed_in": "r²SCAN+rVV10", "starting_structure": "a calculated one from the Alexandria database"}, "ground_state": {"method": "r²SCAN+rVV10", "program": "our DFT code", "energy_above_hull_meV_per_atom": 141, "magnetic_order": "none"}, "notes_on_the_results": {"notes": ["Within 1.5 eV of the Fermi level the density of states, per eV and atom and averaged over about 0.1 eV, is highest (0.55) at −1.45 eV. Within 1.5 eV of the Fermi level it is lowest (0.092) at +0.25 eV.", "The rest of the states lies in shells that aren't named, such as most elements' outer s, or in no orbital, as between the atoms. At the Fermi level it is so large that the named shells are a poor description. Most metals' empty p shells aren't projected on, so their neighbours' counts and shares take in part of that weight.", "The remaining notes are on the crystal's structure and ground state.", "Started from a learned potential's guess instead, DFT relaxes the crystal into another form, with space group P2_1/m and 24.41 Å³ per atom, which is 18 meV per atom lower, and which the energy above the hull doesn't count."]}, "run_times": {"this_property": ["Our DFT code, r²SCAN+rVV10 single point with density of states (20 atoms, 96 k-points, 630-point k-mesh for the density of states): 3.9 min on 16 vCPUs (Intel Xeon)."]}}